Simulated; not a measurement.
{"series": "CH2CHCH(CH2)O* + O* → CH2CH(O)CHCH* + OH*, on the clean faces of conductors", "what_changes": "the face", "about": "These values are gathered from the members' own records, and the series may have further members that aren't given here. A pair of members is compared in the methods that have both. The methods disagree on it if two put it in opposite orders, each by more than any stated margin, and it's otherwise too close to tell if one is within that margin. Signs are counted likewise. A percentage is null where the mean size is within the margin. Agreement between methods doesn't show that they're right.", "quantities": [{"quantity": "the reaction's energy, in eV", "methods_and_checks": ["Plane-wave PAW DFT. rev-vdW-DF2 made the structures and vibrations, from starts that learned potentials proposed, and r²SCAN+rVV10, optB88-vdW and RPBE are single points on those structures. optB88-vdW is close kin to rev-vdW-DF2, so their agreement shows little, and RPBE has no dispersion, so it binds large fragments too weakly. A star marks what is adsorbed. Each fragment is alone in its cell on a clean face, where a film that grows is crowded and rough. Energies are electronic, with no zero-point energy unless they say so. Against 9 binding energies of H, O and small molecules on Ru, Rh and Ir, derived from measurements, the mean absolute error was 0.33 eV (29% of the mean size) in rev-vdW-DF2, 0.49 (43%) in r²SCAN+rVV10, 0.33 (29%) in optB88-vdW and 0.29 (25%) in RPBE. In rev-vdW-DF2, all of them were too strong. RPBE's error is mostly that of NH₃ and two alkanes, which it binds too weakly or not at all. In rev-vdW-DF2, 7 differences between them of over 0.2 eV (0.61 on average) were 25% off, and 100% had the right sign. So rev-vdW-DF2 missed our pass mark (0.2 eV and 25%, with differences under 50% off and 85% right in sign). Trends between faces are barely tested. No measured case had a halogen, a precursor or a large ligand, or was on Mo or a compound."], "members": [{"member": "Ir(111)", "rev-vdW-DF2": 0.34, "r²SCAN+rVV10": 0.23, "optB88-vdW": 0.43, "RPBE": 0.33}, {"member": "Mo(110)", "rev-vdW-DF2": 0.49, "r²SCAN+rVV10": 0.5, "optB88-vdW": 0.55, "RPBE": 0.52}], "agreement": {"margin": 0.05, "all methods but RPBE": {"on_each_member's_sign": {"agree": 2, "disagree": 0}, "on_each_pair's_order": {"agree": 1, "disagree": 0}}, "all methods": {"on_each_member's_sign": {"agree": 2, "disagree": 0}, "on_each_pair's_order": {"agree": 1, "disagree": 0}}, "r²SCAN+rVV10 against rev-vdW-DF2": {"on_each_member's_sign": {"agree": 2, "disagree": 0}, "on_each_pair's_order": {"agree": 1, "disagree": 0}, "mean_difference": -0.05, "mean_absolute_difference_as_percent_of_the_mean_size": 14.5, "mean_absolute_difference_in_changes_between_members_as_percent_of_their_mean_size": 80.0}, "optB88-vdW against rev-vdW-DF2": {"on_each_member's_sign": {"agree": 2, "disagree": 0}, "on_each_pair's_order": {"agree": 1, "disagree": 0}, "mean_difference": 0.075, "mean_absolute_difference_as_percent_of_the_mean_size": 18.1, "mean_absolute_difference_in_changes_between_members_as_percent_of_their_mean_size": 20.0}, "RPBE against rev-vdW-DF2": {"on_each_member's_sign": {"agree": 2, "disagree": 0}, "on_each_pair's_order": {"agree": 1, "disagree": 0}, "mean_difference": 0.01, "mean_absolute_difference_as_percent_of_the_mean_size": 4.8, "mean_absolute_difference_in_changes_between_members_as_percent_of_their_mean_size": 26.7}}}, {"quantity": "the barrier, as the rise from the reactants to the highest of them, the top and the products, in eV", "methods_and_checks": ["Plane-wave PAW DFT. rev-vdW-DF2 made the structures and vibrations, from starts that learned potentials proposed, and r²SCAN+rVV10, optB88-vdW and RPBE are single points on those structures. optB88-vdW is close kin to rev-vdW-DF2, so their agreement shows little, and RPBE has no dispersion, so it binds large fragments too weakly. A star marks what is adsorbed. Each fragment is alone in its cell on a clean face, where a film that grows is crowded and rough. Energies are electronic, with no zero-point energy unless they say so. Against 15 barriers of small molecules on Ru, Rh, Ir and NiAl, derived from measurements (three are those of functionals that match molecular beams, one of them RPBE), the mean absolute error was 0.41 eV (46% of the mean size) in rev-vdW-DF2, 0.50 (55%) in r²SCAN+rVV10, 0.35 (39%) in optB88-vdW and 0.16 (18%) in RPBE. On average rev-vdW-DF2 put the 7 from the gas 0.56 eV (77%) too low, the 5 splittings on the surface 0.29 eV (31%) too low and the 3 recombinations 0.28 eV (22%) too high. In rev-vdW-DF2, 29 differences between them of over 0.2 eV (0.87 on average) were 58% off, and 86% had the right sign. So rev-vdW-DF2 missed our pass mark (0.2 eV and 25%, with differences under 50% off and 85% right in sign). RPBE met it. Trends between faces are barely tested. No measured case had a halogen, a precursor or a large ligand, or was on Mo or a silicide."], "members": [{"member": "Ir(111)", "rev-vdW-DF2": 1.39, "r²SCAN+rVV10": 1.48, "optB88-vdW": 1.45, "RPBE": 1.44}, {"member": "Mo(110)", "rev-vdW-DF2": 1.23, "r²SCAN+rVV10": 1.29, "optB88-vdW": 1.33, "RPBE": 1.29}], "agreement": {"margin": 0.05, "all methods but RPBE": {"on_each_member's_sign": {"agree": 2, "disagree": 0}, "on_each_pair's_order": {"agree": 1, "disagree": 0}}, "all methods": {"on_each_member's_sign": {"agree": 2, "disagree": 0}, "on_each_pair's_order": {"agree": 1, "disagree": 0}}, "r²SCAN+rVV10 against rev-vdW-DF2": {"on_each_member's_sign": {"agree": 2, "disagree": 0}, "on_each_pair's_order": {"agree": 1, "disagree": 0}, "mean_difference": 0.075, "mean_absolute_difference_as_percent_of_the_mean_size": 5.7, "mean_absolute_difference_in_changes_between_members_as_percent_of_their_mean_size": 18.8}, "optB88-vdW against rev-vdW-DF2": {"on_each_member's_sign": {"agree": 2, "disagree": 0}, "on_each_pair's_order": {"agree": 1, "disagree": 0}, "mean_difference": 0.08, "mean_absolute_difference_as_percent_of_the_mean_size": 6.1, "mean_absolute_difference_in_changes_between_members_as_percent_of_their_mean_size": 25.0}, "RPBE against rev-vdW-DF2": {"on_each_member's_sign": {"agree": 2, "disagree": 0}, "on_each_pair's_order": {"agree": 1, "disagree": 0}, "mean_difference": 0.055, "mean_absolute_difference_as_percent_of_the_mean_size": 4.2, "mean_absolute_difference_in_changes_between_members_as_percent_of_their_mean_size": 6.3}}}]}